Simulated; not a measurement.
{"series": "A film of wurtzite AlN (0001), 8 cation planes thick, at the polar bulk's lattice, between Pt(111) electrodes", "what_changes": "the amount of N at the top face", "about": "These values are gathered from the members' own records, and the series may have further members that aren't given here. A pair of members is compared in the methods that have both. The methods disagree on it if two put it in opposite orders, each by more than any stated margin, and it's otherwise too close to tell if one is within that margin. Signs are counted likewise. A percentage is null where the mean size is within the margin. Agreement between methods doesn't show that they're right.", "quantities": [{"quantity": "the electron barrier at the top electrode, with the polarisation pointing towards it, with HSE06's band edges, in eV", "methods_and_checks": ["Each is a shorted, periodic stack at 0 K, relaxed in r²SCAN+rVV10 in VASP from one domain, with interfaces that the learned potential PET-MAD proposed. The other methods are single points on that structure. The electrodes are strained onto the film, by amounts and in cells that can differ between members. An alloy is one ordered arrangement. A stack with an electrode of pure Fe, Co or Ni has collinear spin, and any other has no spin, even if it's magnetic. A barrier is the distance from the Fermi level to the film's band edge, extrapolated to its outermost cations along the straight line of the electrostatic potential at its middle's atoms, whose slope is the field. In a polar (001) fluorite that line is fitted with a tail from each face, which falls to 31% a plane, so its field is the one that the middle would have without the faces' distortions. The values with HSE06's edges are r²SCAN+rVV10's, moved by HSE06's shift of the edge in the film's bulk, so for one bulk their changes are r²SCAN+rVV10's own. These ideal interfaces miss our marks against measured ones, which are rough, oxidised and full of defects. Our 52 barriers with HSE06's edges are a mean of 0.6 eV (28%) off, counting three that we couldn't calculate as wholly wrong, and their changes between electrodes 0.47 eV (94%), with 71% of signs right. In GaN the Fermi level always came out too near the valence band, by up to 1.2 eV. In our own tests, HSE06 in the whole stack differed from its edges alone by a mean of 0.15 eV, and by up to 0.7 (25%). An electrode twice as thick moved two stacks' barriers by up to 0.07 eV (3%), and Quantum ESPRESSO matched VASP's PBEsol barriers to a mean of 0.01 eV (under 1%). Faces of nearly the same energy can have very different barriers, and the search can miss a lower one. Between HfO₂, Hf₀.₅Zr₀.₅O₂ and ZrO₂ on one electrode, beyond the usual shift between those films, 30% of the barriers differed by over 0.25 eV (14% of their mean), and the worst by 2.5 eV, which can reverse the change on switching. So such a difference may come from the face that was found, and not from the film or electrode."], "members": [{"member": "1/3 N removed for each outermost cation", "note": "It has doubts on a distorted electrode.", "HSE06's edges on r²SCAN+rVV10's line-up": 1.5}, {"member": "no change", "note": "It has doubts on a distorted electrode.", "HSE06's edges on r²SCAN+rVV10's line-up": 3.56}, {"member": "1/3 N added for each outermost cation", "note": "It has doubts on a distorted electrode.", "HSE06's edges on r²SCAN+rVV10's line-up": 3.11}, {"member": "2/3 N added for each outermost cation", "note": "It has doubts on a distorted electrode and the k-mesh.", "HSE06's edges on r²SCAN+rVV10's line-up": 3.37}, {"member": "1 N added for each outermost cation", "note": "It has doubts on a distorted electrode and the k-mesh.", "HSE06's edges on r²SCAN+rVV10's line-up": 2.39}]}, {"quantity": "the electron barrier at the top electrode, with the polarisation pointing towards it, in eV", "methods_and_checks": ["Each is a shorted, periodic stack at 0 K, relaxed in r²SCAN+rVV10 in VASP from one domain, with interfaces that the learned potential PET-MAD proposed. The other methods are single points on that structure. The electrodes are strained onto the film, by amounts and in cells that can differ between members. An alloy is one ordered arrangement. A stack with an electrode of pure Fe, Co or Ni has collinear spin, and any other has no spin, even if it's magnetic. A barrier is the distance from the Fermi level to the film's band edge, extrapolated to its outermost cations along the straight line of the electrostatic potential at its middle's atoms, whose slope is the field. In a polar (001) fluorite that line is fitted with a tail from each face, which falls to 31% a plane, so its field is the one that the middle would have without the faces' distortions. These ideal interfaces miss our marks against measured ones, which are rough, oxidised and full of defects. Our 52 barriers with HSE06's edges are a mean of 0.6 eV (28%) off, counting three that we couldn't calculate as wholly wrong, and their changes between electrodes 0.47 eV (94%), with 71% of signs right. In GaN the Fermi level always came out too near the valence band, by up to 1.2 eV. In our own tests, HSE06 in the whole stack differed from its edges alone by a mean of 0.15 eV, and by up to 0.7 (25%). An electrode twice as thick moved two stacks' barriers by up to 0.07 eV (3%), and Quantum ESPRESSO matched VASP's PBEsol barriers to a mean of 0.01 eV (under 1%). Faces of nearly the same energy can have very different barriers, and the search can miss a lower one. Between HfO₂, Hf₀.₅Zr₀.₅O₂ and ZrO₂ on one electrode, beyond the usual shift between those films, 30% of the barriers differed by over 0.25 eV (14% of their mean), and the worst by 2.5 eV, which can reverse the change on switching. So such a difference may come from the face that was found, and not from the film or electrode."], "members": [{"member": "1/3 N removed for each outermost cation", "note": "It has doubts on a distorted electrode.", "r²SCAN+rVV10": 1.41, "PBEsol": 1.09, "LDA": 1.15, "RPBE": 1.15, "TASK": 1.96}, {"member": "no change", "note": "It has doubts on a distorted electrode.", "r²SCAN+rVV10": 3.47, "PBEsol": 2.95, "LDA": 3.03, "RPBE": 3.02, "TASK": 4.4}, {"member": "1/3 N added for each outermost cation", "note": "It has doubts on a distorted electrode.", "r²SCAN+rVV10": 3.01, "PBEsol": 2.56, "LDA": 2.64, "RPBE": 2.61, "TASK": 3.87}, {"member": "2/3 N added for each outermost cation", "note": "It has doubts on a distorted electrode and the k-mesh.", "r²SCAN+rVV10": 3.27, "PBEsol": 2.79, "LDA": 2.89, "RPBE": 2.85, "TASK": 4.15}, {"member": "1 N added for each outermost cation", "note": "It has doubts on a distorted electrode and the k-mesh.", "r²SCAN+rVV10": 2.29, "PBEsol": 1.87, "LDA": 1.98, "RPBE": 1.91, "TASK": 3.11}], "agreement": {"margin": 0.05, "all methods": {"on_each_member's_sign": {"agree": 5, "disagree": 0}, "on_each_pair's_order": {"agree": 10, "disagree": 0}}, "PBEsol against r²SCAN+rVV10": {"on_each_member's_sign": {"agree": 5, "disagree": 0}, "on_each_pair's_order": {"agree": 10, "disagree": 0}, "mean_difference": -0.438, "mean_absolute_difference_as_percent_of_the_mean_size": 16.3, "mean_absolute_difference_in_changes_between_members_as_percent_of_their_mean_size": 9.0}, "LDA against r²SCAN+rVV10": {"on_each_member's_sign": {"agree": 5, "disagree": 0}, "on_each_pair's_order": {"agree": 10, "disagree": 0}, "mean_difference": -0.352, "mean_absolute_difference_as_percent_of_the_mean_size": 13.1, "mean_absolute_difference_in_changes_between_members_as_percent_of_their_mean_size": 8.4}, "RPBE against r²SCAN+rVV10": {"on_each_member's_sign": {"agree": 5, "disagree": 0}, "on_each_pair's_order": {"agree": 10, "disagree": 0}, "mean_difference": -0.382, "mean_absolute_difference_as_percent_of_the_mean_size": 14.2, "mean_absolute_difference_in_changes_between_members_as_percent_of_their_mean_size": 8.2}, "TASK against r²SCAN+rVV10": {"on_each_member's_sign": {"agree": 5, "disagree": 0}, "on_each_pair's_order": {"agree": 10, "disagree": 0}, "mean_difference": 0.808, "mean_absolute_difference_as_percent_of_the_mean_size": 30.0, "mean_absolute_difference_in_changes_between_members_as_percent_of_their_mean_size": 16.1}}}, {"quantity": "the electron barrier at the top electrode, with the polarisation pointing away from it, with HSE06's band edges, in eV", "methods_and_checks": ["Each is a shorted, periodic stack at 0 K, relaxed in r²SCAN+rVV10 in VASP from one domain, with interfaces that the learned potential PET-MAD proposed. The other methods are single points on that structure. The electrodes are strained onto the film, by amounts and in cells that can differ between members. An alloy is one ordered arrangement. A stack with an electrode of pure Fe, Co or Ni has collinear spin, and any other has no spin, even if it's magnetic. A barrier is the distance from the Fermi level to the film's band edge, extrapolated to its outermost cations along the straight line of the electrostatic potential at its middle's atoms, whose slope is the field. In a polar (001) fluorite that line is fitted with a tail from each face, which falls to 31% a plane, so its field is the one that the middle would have without the faces' distortions. The values with HSE06's edges are r²SCAN+rVV10's, moved by HSE06's shift of the edge in the film's bulk, so for one bulk their changes are r²SCAN+rVV10's own. These ideal interfaces miss our marks against measured ones, which are rough, oxidised and full of defects. Our 52 barriers with HSE06's edges are a mean of 0.6 eV (28%) off, counting three that we couldn't calculate as wholly wrong, and their changes between electrodes 0.47 eV (94%), with 71% of signs right. In GaN the Fermi level always came out too near the valence band, by up to 1.2 eV. In our own tests, HSE06 in the whole stack differed from its edges alone by a mean of 0.15 eV, and by up to 0.7 (25%). An electrode twice as thick moved two stacks' barriers by up to 0.07 eV (3%), and Quantum ESPRESSO matched VASP's PBEsol barriers to a mean of 0.01 eV (under 1%). Faces of nearly the same energy can have very different barriers, and the search can miss a lower one. Between HfO₂, Hf₀.₅Zr₀.₅O₂ and ZrO₂ on one electrode, beyond the usual shift between those films, 30% of the barriers differed by over 0.25 eV (14% of their mean), and the worst by 2.5 eV, which can reverse the change on switching. So such a difference may come from the face that was found, and not from the film or electrode."], "members": [{"member": "1/3 N removed for each outermost cation", "note": "It has doubts on a distorted electrode.", "HSE06's edges on r²SCAN+rVV10's line-up": 2.99}, {"member": "no change", "note": "It has doubts on a distorted electrode.", "HSE06's edges on r²SCAN+rVV10's line-up": 3.57}, {"member": "1/3 N added for each outermost cation", "note": "It has doubts on a distorted electrode.", "HSE06's edges on r²SCAN+rVV10's line-up": 2.69}, {"member": "2/3 N added for each outermost cation", "note": "It has doubts on a distorted electrode and the k-mesh.", "HSE06's edges on r²SCAN+rVV10's line-up": 3.84}, {"member": "1 N added for each outermost cation", "note": "It has doubts on a distorted electrode and the k-mesh.", "HSE06's edges on r²SCAN+rVV10's line-up": 4.13}]}, {"quantity": "the electron barrier at the top electrode, with the polarisation pointing away from it, in eV", "methods_and_checks": ["Each is a shorted, periodic stack at 0 K, relaxed in r²SCAN+rVV10 in VASP from one domain, with interfaces that the learned potential PET-MAD proposed. The other methods are single points on that structure. The electrodes are strained onto the film, by amounts and in cells that can differ between members. An alloy is one ordered arrangement. A stack with an electrode of pure Fe, Co or Ni has collinear spin, and any other has no spin, even if it's magnetic. A barrier is the distance from the Fermi level to the film's band edge, extrapolated to its outermost cations along the straight line of the electrostatic potential at its middle's atoms, whose slope is the field. In a polar (001) fluorite that line is fitted with a tail from each face, which falls to 31% a plane, so its field is the one that the middle would have without the faces' distortions. These ideal interfaces miss our marks against measured ones, which are rough, oxidised and full of defects. Our 52 barriers with HSE06's edges are a mean of 0.6 eV (28%) off, counting three that we couldn't calculate as wholly wrong, and their changes between electrodes 0.47 eV (94%), with 71% of signs right. In GaN the Fermi level always came out too near the valence band, by up to 1.2 eV. In our own tests, HSE06 in the whole stack differed from its edges alone by a mean of 0.15 eV, and by up to 0.7 (25%). An electrode twice as thick moved two stacks' barriers by up to 0.07 eV (3%), and Quantum ESPRESSO matched VASP's PBEsol barriers to a mean of 0.01 eV (under 1%). Faces of nearly the same energy can have very different barriers, and the search can miss a lower one. Between HfO₂, Hf₀.₅Zr₀.₅O₂ and ZrO₂ on one electrode, beyond the usual shift between those films, 30% of the barriers differed by over 0.25 eV (14% of their mean), and the worst by 2.5 eV, which can reverse the change on switching. So such a difference may come from the face that was found, and not from the film or electrode."], "members": [{"member": "1/3 N removed for each outermost cation", "note": "It has doubts on a distorted electrode.", "r²SCAN+rVV10": 2.9, "PBEsol": 2.43, "LDA": 2.52, "RPBE": 2.5, "TASK": 3.72}, {"member": "no change", "note": "It has doubts on a distorted electrode.", "r²SCAN+rVV10": 3.48, "PBEsol": 2.98, "LDA": 3.09, "RPBE": 3.03, "TASK": 4.39}, {"member": "1/3 N added for each outermost cation", "note": "It has doubts on a distorted electrode.", "r²SCAN+rVV10": 2.6, "PBEsol": 2.14, "LDA": 2.25, "RPBE": 2.2, "TASK": 3.42}, {"member": "2/3 N added for each outermost cation", "note": "It has doubts on a distorted electrode and the k-mesh.", "r²SCAN+rVV10": 3.75, "PBEsol": 3.28, "LDA": 3.37, "RPBE": 3.36, "TASK": 4.67}, {"member": "1 N added for each outermost cation", "note": "It has doubts on a distorted electrode and the k-mesh.", "r²SCAN+rVV10": 4.04, "PBEsol": 3.5, "LDA": 3.58, "RPBE": 3.59, "TASK": 4.99}], "agreement": {"margin": 0.05, "all methods": {"on_each_member's_sign": {"agree": 5, "disagree": 0}, "on_each_pair's_order": {"agree": 10, "disagree": 0}}, "PBEsol against r²SCAN+rVV10": {"on_each_member's_sign": {"agree": 5, "disagree": 0}, "on_each_pair's_order": {"agree": 10, "disagree": 0}, "mean_difference": -0.488, "mean_absolute_difference_as_percent_of_the_mean_size": 14.5, "mean_absolute_difference_in_changes_between_members_as_percent_of_their_mean_size": 5.1}, "LDA against r²SCAN+rVV10": {"on_each_member's_sign": {"agree": 5, "disagree": 0}, "on_each_pair's_order": {"agree": 10, "disagree": 0}, "mean_difference": -0.392, "mean_absolute_difference_as_percent_of_the_mean_size": 11.7, "mean_absolute_difference_in_changes_between_members_as_percent_of_their_mean_size": 6.2}, "RPBE against r²SCAN+rVV10": {"on_each_member's_sign": {"agree": 5, "disagree": 0}, "on_each_pair's_order": {"agree": 10, "disagree": 0}, "mean_difference": -0.418, "mean_absolute_difference_as_percent_of_the_mean_size": 12.5, "mean_absolute_difference_in_changes_between_members_as_percent_of_their_mean_size": 4.6}, "TASK against r²SCAN+rVV10": {"on_each_member's_sign": {"agree": 5, "disagree": 0}, "on_each_pair's_order": {"agree": 10, "disagree": 0}, "mean_difference": 0.884, "mean_absolute_difference_as_percent_of_the_mean_size": 26.4, "mean_absolute_difference_in_changes_between_members_as_percent_of_their_mean_size": 9.7}}}, {"quantity": "the upward polarisation in the film's middle, as a share of the bulk's at the same strain, after relaxing from the upward state", "methods_and_checks": ["Each is a shorted, periodic stack at 0 K, relaxed in r²SCAN+rVV10 in VASP from one domain, with interfaces that the learned potential PET-MAD proposed. The other methods are single points on that structure. The electrodes are strained onto the film, by amounts and in cells that can differ between members. An alloy is one ordered arrangement. A stack with an electrode of pure Fe, Co or Ni has collinear spin, and any other has no spin, even if it's magnetic. The barriers' changes on switching also miss our mark. Eight are a mean of 0.7 eV (130%) from measured ones, which is worse than guessing no change. SrRuO₃'s screening length on BaTiO₃ is 2.1 and 3.4 times two measured ones. An electrode twice as thick moved two stacks' changes by 0.05 eV (14 and 10%). Faces of nearly the same energy can have very different barriers, and the search can miss a lower one. Between HfO₂, Hf₀.₅Zr₀.₅O₂ and ZrO₂ on one electrode, beyond the usual shift between those films, 30% of the barriers differed by over 0.25 eV (14% of their mean), and the worst by 2.5 eV, which can reverse the change on switching. So such a difference may come from the face that was found, and not from the film or electrode."], "members": [{"member": "1/3 N removed for each outermost cation", "note": "It has doubts on a distorted electrode.", "r²SCAN+rVV10": 0.96}, {"member": "no change", "note": "It has doubts on a distorted electrode.", "r²SCAN+rVV10": 1.0}, {"member": "1/3 N added for each outermost cation", "note": "It has doubts on a distorted electrode.", "r²SCAN+rVV10": 0.99}, {"member": "2/3 N added for each outermost cation", "note": "It has doubts on a distorted electrode and the k-mesh.", "r²SCAN+rVV10": 1.0}, {"member": "1 N added for each outermost cation", "note": "It has doubts on a distorted electrode and the k-mesh.", "r²SCAN+rVV10": 0.98}]}, {"quantity": "the downward polarisation in the film's middle, as a share of the bulk's at the same strain, after relaxing from the downward state", "methods_and_checks": ["Each is a shorted, periodic stack at 0 K, relaxed in r²SCAN+rVV10 in VASP from one domain, with interfaces that the learned potential PET-MAD proposed. The other methods are single points on that structure. The electrodes are strained onto the film, by amounts and in cells that can differ between members. An alloy is one ordered arrangement. A stack with an electrode of pure Fe, Co or Ni has collinear spin, and any other has no spin, even if it's magnetic. The barriers' changes on switching also miss our mark. Eight are a mean of 0.7 eV (130%) from measured ones, which is worse than guessing no change. SrRuO₃'s screening length on BaTiO₃ is 2.1 and 3.4 times two measured ones. An electrode twice as thick moved two stacks' changes by 0.05 eV (14 and 10%). Faces of nearly the same energy can have very different barriers, and the search can miss a lower one. Between HfO₂, Hf₀.₅Zr₀.₅O₂ and ZrO₂ on one electrode, beyond the usual shift between those films, 30% of the barriers differed by over 0.25 eV (14% of their mean), and the worst by 2.5 eV, which can reverse the change on switching. So such a difference may come from the face that was found, and not from the film or electrode."], "members": [{"member": "1/3 N removed for each outermost cation", "note": "It has doubts on a distorted electrode.", "r²SCAN+rVV10": 1.01}, {"member": "1/3 N added for each outermost cation", "note": "It has doubts on a distorted electrode.", "r²SCAN+rVV10": 1.02}, {"member": "2/3 N added for each outermost cation", "note": "It has doubts on a distorted electrode and the k-mesh.", "r²SCAN+rVV10": 0.99}, {"member": "1 N added for each outermost cation", "note": "It has doubts on a distorted electrode and the k-mesh.", "r²SCAN+rVV10": 0.99}]}, {"quantity": "the top electrode's electron barrier with the polarisation pointing away from it, less that with it pointing towards it, in eV", "methods_and_checks": ["Each is a shorted, periodic stack at 0 K, relaxed in r²SCAN+rVV10 in VASP from one domain, with interfaces that the learned potential PET-MAD proposed. The other methods are single points on that structure. The electrodes are strained onto the film, by amounts and in cells that can differ between members. An alloy is one ordered arrangement. A stack with an electrode of pure Fe, Co or Ni has collinear spin, and any other has no spin, even if it's magnetic. A barrier is the distance from the Fermi level to the film's band edge, extrapolated to its outermost cations along the straight line of the electrostatic potential at its middle's atoms, whose slope is the field. In a polar (001) fluorite that line is fitted with a tail from each face, which falls to 31% a plane, so its field is the one that the middle would have without the faces' distortions. A cubic electrode on a perovskite starts from one registry in both polarities, and otherwise each polarity has its own lowest interfaces. A change in their bonding can outweigh the imperfect screening, and reverse the sign. The barriers' changes on switching also miss our mark. Eight are a mean of 0.7 eV (130%) from measured ones, which is worse than guessing no change. SrRuO₃'s screening length on BaTiO₃ is 2.1 and 3.4 times two measured ones. An electrode twice as thick moved two stacks' changes by 0.05 eV (14 and 10%). Faces of nearly the same energy can have very different barriers, and the search can miss a lower one. Between HfO₂, Hf₀.₅Zr₀.₅O₂ and ZrO₂ on one electrode, beyond the usual shift between those films, 30% of the barriers differed by over 0.25 eV (14% of their mean), and the worst by 2.5 eV, which can reverse the change on switching. So such a difference may come from the face that was found, and not from the film or electrode."], "members": [{"member": "1/3 N removed for each outermost cation", "note": "It has doubts on a distorted electrode.", "r²SCAN+rVV10": 1.49, "PBEsol": 1.34, "LDA": 1.37, "RPBE": 1.35, "TASK": 1.76}, {"member": "no change", "note": "It has doubts on a distorted electrode.", "r²SCAN+rVV10": 0.01, "PBEsol": 0.03, "LDA": 0.06, "RPBE": 0.02, "TASK": 0.0}, {"member": "1/3 N added for each outermost cation", "note": "It has doubts on a distorted electrode.", "r²SCAN+rVV10": -0.42, "PBEsol": -0.42, "LDA": -0.4, "RPBE": -0.41, "TASK": -0.45}, {"member": "2/3 N added for each outermost cation", "note": "It has doubts on a distorted electrode and the k-mesh.", "r²SCAN+rVV10": 0.48, "PBEsol": 0.49, "LDA": 0.48, "RPBE": 0.52, "TASK": 0.52}, {"member": "1 N added for each outermost cation", "note": "It has doubts on a distorted electrode and the k-mesh.", "r²SCAN+rVV10": 1.74, "PBEsol": 1.63, "LDA": 1.59, "RPBE": 1.68, "TASK": 1.88}], "agreement": {"margin": 0.05, "all methods": {"on_each_member's_sign": {"agree": 4, "disagree": 0, "too_close_to_tell": 1}, "on_each_pair's_order": {"agree": 10, "disagree": 0}}, "PBEsol against r²SCAN+rVV10": {"on_each_member's_sign": {"agree": 4, "disagree": 0, "too_close_to_tell": 1}, "on_each_pair's_order": {"agree": 10, "disagree": 0}, "mean_difference": -0.046, "mean_absolute_difference_as_percent_of_the_mean_size": 7.0, "mean_absolute_difference_in_changes_between_members_as_percent_of_their_mean_size": 7.9}, "LDA against r²SCAN+rVV10": {"on_each_member's_sign": {"agree": 4, "disagree": 0, "too_close_to_tell": 1}, "on_each_pair's_order": {"agree": 10, "disagree": 0}, "mean_difference": -0.04, "mean_absolute_difference_as_percent_of_the_mean_size": 8.2, "mean_absolute_difference_in_changes_between_members_as_percent_of_their_mean_size": 9.3}, "RPBE against r²SCAN+rVV10": {"on_each_member's_sign": {"agree": 4, "disagree": 0, "too_close_to_tell": 1}, "on_each_pair's_order": {"agree": 10, "disagree": 0}, "mean_difference": -0.028, "mean_absolute_difference_as_percent_of_the_mean_size": 6.3, "mean_absolute_difference_in_changes_between_members_as_percent_of_their_mean_size": 7.4}, "TASK against r²SCAN+rVV10": {"on_each_member's_sign": {"agree": 4, "disagree": 0, "too_close_to_tell": 1}, "on_each_pair's_order": {"agree": 10, "disagree": 0}, "mean_difference": 0.082, "mean_absolute_difference_as_percent_of_the_mean_size": 11.8, "mean_absolute_difference_in_changes_between_members_as_percent_of_their_mean_size": 12.9}}}, {"quantity": "the top electrode's effective screening length, in Å", "methods_and_checks": ["Each is a shorted, periodic stack at 0 K, relaxed in r²SCAN+rVV10 in VASP from one domain, with interfaces that the learned potential PET-MAD proposed. The other methods are single points on that structure. The electrodes are strained onto the film, by amounts and in cells that can differ between members. An alloy is one ordered arrangement. A stack with an electrode of pure Fe, Co or Ni has collinear spin, and any other has no spin, even if it's magnetic. A barrier is the distance from the Fermi level to the film's band edge, extrapolated to its outermost cations along the straight line of the electrostatic potential at its middle's atoms, whose slope is the field. In a polar (001) fluorite that line is fitted with a tail from each face, which falls to 31% a plane, so its field is the one that the middle would have without the faces' distortions. The effective screening length is ε₀ times the barrier's change on switching, over the displacement field's. A cubic electrode on a perovskite starts from one registry in both polarities, and otherwise each polarity has its own lowest interfaces. A change in their bonding can outweigh the imperfect screening, and reverse the sign. The barriers' changes on switching also miss our mark. Eight are a mean of 0.7 eV (130%) from measured ones, which is worse than guessing no change. SrRuO₃'s screening length on BaTiO₃ is 2.1 and 3.4 times two measured ones. An electrode twice as thick moved two stacks' changes by 0.05 eV (14 and 10%). Faces of nearly the same energy can have very different barriers, and the search can miss a lower one. Between HfO₂, Hf₀.₅Zr₀.₅O₂ and ZrO₂ on one electrode, beyond the usual shift between those films, 30% of the barriers differed by over 0.25 eV (14% of their mean), and the worst by 2.5 eV, which can reverse the change on switching. So such a difference may come from the face that was found, and not from the film or electrode."], "members": [{"member": "1/3 N removed for each outermost cation", "note": "It has doubts on a distorted electrode.", "r²SCAN+rVV10": 0.05}, {"member": "no change", "note": "It has doubts on a distorted electrode.", "r²SCAN+rVV10": 0.0}, {"member": "1/3 N added for each outermost cation", "note": "It has doubts on a distorted electrode.", "r²SCAN+rVV10": -0.014}, {"member": "2/3 N added for each outermost cation", "note": "It has doubts on a distorted electrode and the k-mesh.", "r²SCAN+rVV10": 0.016}, {"member": "1 N added for each outermost cation", "note": "It has doubts on a distorted electrode and the k-mesh.", "r²SCAN+rVV10": 0.059}]}, {"quantity": "the built-in voltage, as the top's electron barrier less the bottom's at no displacement field, in V", "methods_and_checks": ["Each is a shorted, periodic stack at 0 K, relaxed in r²SCAN+rVV10 in VASP from one domain, with interfaces that the learned potential PET-MAD proposed. The other methods are single points on that structure. The electrodes are strained onto the film, by amounts and in cells that can differ between members. An alloy is one ordered arrangement. A stack with an electrode of pure Fe, Co or Ni has collinear spin, and any other has no spin, even if it's magnetic. A barrier is the distance from the Fermi level to the film's band edge, extrapolated to its outermost cations along the straight line of the electrostatic potential at its middle's atoms, whose slope is the field. In a polar (001) fluorite that line is fitted with a tail from each face, which falls to 31% a plane, so its field is the one that the middle would have without the faces' distortions. The four built-in voltages that we checked against measurements were a mean of 1.3 V (about 190%) off, and two had the wrong sign. Faces of nearly the same energy can have very different barriers, and the search can miss a lower one. Between HfO₂, Hf₀.₅Zr₀.₅O₂ and ZrO₂ on one electrode, beyond the usual shift between those films, 30% of the barriers differed by over 0.25 eV (14% of their mean), and the worst by 2.5 eV, which can reverse the change on switching. So such a difference may come from the face that was found, and not from the film or electrode."], "members": [{"member": "1/3 N removed for each outermost cation", "note": "It has doubts on a distorted electrode.", "r²SCAN+rVV10": -1.3, "PBEsol": -1.19, "LDA": -1.21, "RPBE": -1.19, "TASK": -1.53}, {"member": "1/3 N added for each outermost cation", "note": "It has doubts on a distorted electrode.", "r²SCAN+rVV10": -0.69, "PBEsol": -0.64, "LDA": -0.64, "RPBE": -0.64, "TASK": -0.76}, {"member": "2/3 N added for each outermost cation", "note": "It has doubts on a distorted electrode and the k-mesh.", "r²SCAN+rVV10": 0.01, "PBEsol": 0.05, "LDA": 0.05, "RPBE": 0.05, "TASK": 0.0}, {"member": "1 N added for each outermost cation", "note": "It has doubts on a distorted electrode and the k-mesh.", "r²SCAN+rVV10": -0.32, "PBEsol": -0.29, "LDA": -0.3, "RPBE": -0.29, "TASK": -0.35}], "agreement": {"margin": 0.05, "all methods": {"on_each_member's_sign": {"agree": 3, "disagree": 0, "too_close_to_tell": 1}, "on_each_pair's_order": {"agree": 6, "disagree": 0}}, "PBEsol against r²SCAN+rVV10": {"on_each_member's_sign": {"agree": 3, "disagree": 0, "too_close_to_tell": 1}, "on_each_pair's_order": {"agree": 6, "disagree": 0}, "mean_difference": 0.0575, "mean_absolute_difference_as_percent_of_the_mean_size": 9.9, "mean_absolute_difference_in_changes_between_members_as_percent_of_their_mean_size": 5.8}, "LDA against r²SCAN+rVV10": {"on_each_member's_sign": {"agree": 3, "disagree": 0, "too_close_to_tell": 1}, "on_each_pair's_order": {"agree": 6, "disagree": 0}, "mean_difference": 0.05, "mean_absolute_difference_as_percent_of_the_mean_size": 8.6, "mean_absolute_difference_in_changes_between_members_as_percent_of_their_mean_size": 5.1}, "RPBE against r²SCAN+rVV10": {"on_each_member's_sign": {"agree": 3, "disagree": 0, "too_close_to_tell": 1}, "on_each_pair's_order": {"agree": 6, "disagree": 0}, "mean_difference": 0.0575, "mean_absolute_difference_as_percent_of_the_mean_size": 9.9, "mean_absolute_difference_in_changes_between_members_as_percent_of_their_mean_size": 5.8}, "TASK against r²SCAN+rVV10": {"on_each_member's_sign": {"agree": 3, "disagree": 0, "too_close_to_tell": 1}, "on_each_pair's_order": {"agree": 6, "disagree": 0}, "mean_difference": -0.085, "mean_absolute_difference_as_percent_of_the_mean_size": 14.7, "mean_absolute_difference_in_changes_between_members_as_percent_of_their_mean_size": 16.3}}}, {"quantity": "the energy polarised upwards less downwards, in J/m²", "methods_and_checks": ["Each is a shorted, periodic stack at 0 K, relaxed in r²SCAN+rVV10 in VASP from one domain, with interfaces that the learned potential PET-MAD proposed. The other methods are single points on that structure. The electrodes are strained onto the film, by amounts and in cells that can differ between members. An alloy is one ordered arrangement. A stack with an electrode of pure Fe, Co or Ni has collinear spin, and any other has no spin, even if it's magnetic. These energies have no measured values to be checked against. Faces of nearly the same energy can have very different barriers, and the search can miss a lower one. Between HfO₂, Hf₀.₅Zr₀.₅O₂ and ZrO₂ on one electrode, beyond the usual shift between those films, 30% of the barriers differed by over 0.25 eV (14% of their mean), and the worst by 2.5 eV, which can reverse the change on switching. So such a difference may come from the face that was found, and not from the film or electrode."], "members": [{"member": "1/3 N removed for each outermost cation", "note": "It has doubts on a distorted electrode.", "r²SCAN+rVV10": 0.83, "PBEsol": 0.73, "LDA": 0.67, "RPBE": 0.91}, {"member": "1/3 N added for each outermost cation", "note": "It has doubts on a distorted electrode.", "r²SCAN+rVV10": -0.09, "PBEsol": 0.14, "LDA": 0.1, "RPBE": 0.1}, {"member": "2/3 N added for each outermost cation", "note": "It has doubts on a distorted electrode and the k-mesh.", "r²SCAN+rVV10": -1.33, "PBEsol": -0.94, "LDA": -1.2, "RPBE": -0.28}, {"member": "1 N added for each outermost cation", "note": "It has doubts on a distorted electrode and the k-mesh.", "r²SCAN+rVV10": -0.84, "PBEsol": -0.66, "LDA": -1.12, "RPBE": 0.45}], "agreement": {"margin": 0.03, "all methods": {"on_each_member's_sign": {"agree": 2, "disagree": 2}, "on_each_pair's_order": {"agree": 5, "disagree": 1}}, "PBEsol against r²SCAN+rVV10": {"on_each_member's_sign": {"agree": 3, "disagree": 1}, "on_each_pair's_order": {"agree": 6, "disagree": 0}, "mean_difference": 0.175, "mean_absolute_difference_as_percent_of_the_mean_size": 29.1, "mean_absolute_difference_in_changes_between_members_as_percent_of_their_mean_size": 21.0}, "LDA against r²SCAN+rVV10": {"on_each_member's_sign": {"agree": 3, "disagree": 1}, "on_each_pair's_order": {"agree": 6, "disagree": 0}, "mean_difference": -0.03, "mean_absolute_difference_as_percent_of_the_mean_size": 24.6, "mean_absolute_difference_in_changes_between_members_as_percent_of_their_mean_size": 23.5}, "RPBE against r²SCAN+rVV10": {"on_each_member's_sign": {"agree": 2, "disagree": 2}, "on_each_pair's_order": {"agree": 5, "disagree": 1}, "mean_difference": 0.653, "mean_absolute_difference_as_percent_of_the_mean_size": 84.5, "mean_absolute_difference_in_changes_between_members_as_percent_of_their_mean_size": 62.1}}}, {"quantity": "the energy of the change, with the film polarised upwards, in eV for each atom or OH added, removed or replaced, against the gases' molecules", "methods_and_checks": ["Each is a shorted, periodic stack at 0 K, relaxed in r²SCAN+rVV10 in VASP from one domain, with interfaces that the learned potential PET-MAD proposed. The other methods are single points on that structure. The electrodes are strained onto the film, by amounts and in cells that can differ between members. An alloy is one ordered arrangement. A stack with an electrode of pure Fe, Co or Ni has collinear spin, and any other has no spin, even if it's magnetic. These energies have no measured values to be checked against. Faces of nearly the same energy can have very different barriers, and the search can miss a lower one. Between HfO₂, Hf₀.₅Zr₀.₅O₂ and ZrO₂ on one electrode, beyond the usual shift between those films, 30% of the barriers differed by over 0.25 eV (14% of their mean), and the worst by 2.5 eV, which can reverse the change on switching. So such a difference may come from the face that was found, and not from the film or electrode."], "members": [{"member": "1/3 N removed for each outermost cation", "note": "It has doubts on a distorted electrode.", "r²SCAN+rVV10": 3.1, "PBEsol": 2.88, "LDA": 3.21, "RPBE": 2.29}, {"member": "1/3 N added for each outermost cation", "note": "It has doubts on a distorted electrode.", "r²SCAN+rVV10": 0.98, "PBEsol": 1.09, "LDA": 0.72, "RPBE": 1.56}, {"member": "2/3 N added for each outermost cation", "note": "It has doubts on a distorted electrode and the k-mesh.", "r²SCAN+rVV10": 0.86, "PBEsol": 0.96, "LDA": 0.63, "RPBE": 1.35}, {"member": "1 N added for each outermost cation", "note": "It has doubts on a distorted electrode and the k-mesh.", "r²SCAN+rVV10": 1.05, "PBEsol": 0.97, "LDA": 0.6, "RPBE": 1.6}], "agreement": {"margin": 0.05, "all methods": {"on_each_member's_sign": {"agree": 4, "disagree": 0}, "on_each_pair's_order": {"agree": 4, "disagree": 1, "too_close_to_tell": 1}}, "PBEsol against r²SCAN+rVV10": {"on_each_member's_sign": {"agree": 4, "disagree": 0}, "on_each_pair's_order": {"agree": 4, "disagree": 1, "too_close_to_tell": 1}, "mean_difference": -0.0225, "mean_absolute_difference_as_percent_of_the_mean_size": 8.5, "mean_absolute_difference_in_changes_between_members_as_percent_of_their_mean_size": 17.2}, "LDA against r²SCAN+rVV10": {"on_each_member's_sign": {"agree": 4, "disagree": 0}, "on_each_pair's_order": {"agree": 4, "disagree": 1, "too_close_to_tell": 1}, "mean_difference": -0.208, "mean_absolute_difference_as_percent_of_the_mean_size": 17.5, "mean_absolute_difference_in_changes_between_members_as_percent_of_their_mean_size": 25.2}, "RPBE against r²SCAN+rVV10": {"on_each_member's_sign": {"agree": 4, "disagree": 0}, "on_each_pair's_order": {"agree": 5, "disagree": 0, "too_close_to_tell": 1}, "mean_difference": 0.203, "mean_absolute_difference_as_percent_of_the_mean_size": 40.6, "mean_absolute_difference_in_changes_between_members_as_percent_of_their_mean_size": 62.3}}}, {"quantity": "the energy of the change, with the film polarised downwards, in eV for each atom or OH added, removed or replaced, against the gases' molecules", "methods_and_checks": ["Each is a shorted, periodic stack at 0 K, relaxed in r²SCAN+rVV10 in VASP from one domain, with interfaces that the learned potential PET-MAD proposed. The other methods are single points on that structure. The electrodes are strained onto the film, by amounts and in cells that can differ between members. An alloy is one ordered arrangement. A stack with an electrode of pure Fe, Co or Ni has collinear spin, and any other has no spin, even if it's magnetic. These energies have no measured values to be checked against. Faces of nearly the same energy can have very different barriers, and the search can miss a lower one. Between HfO₂, Hf₀.₅Zr₀.₅O₂ and ZrO₂ on one electrode, beyond the usual shift between those films, 30% of the barriers differed by over 0.25 eV (14% of their mean), and the worst by 2.5 eV, which can reverse the change on switching. So such a difference may come from the face that was found, and not from the film or electrode."], "members": [{"member": "1/3 N removed for each outermost cation", "note": "It has doubts on a distorted electrode.", "r²SCAN+rVV10": 1.8, "PBEsol": 1.75, "LDA": 2.16, "RPBE": 0.86}, {"member": "1/3 N added for each outermost cation", "note": "It has doubts on a distorted electrode.", "r²SCAN+rVV10": 1.12, "PBEsol": 0.88, "LDA": 0.56, "RPBE": 1.4}, {"member": "2/3 N added for each outermost cation", "note": "It has doubts on a distorted electrode and the k-mesh.", "r²SCAN+rVV10": 1.9, "PBEsol": 1.69, "LDA": 1.57, "RPBE": 1.57}, {"member": "1 N added for each outermost cation", "note": "It has doubts on a distorted electrode and the k-mesh.", "r²SCAN+rVV10": 1.49, "PBEsol": 1.31, "LDA": 1.18, "RPBE": 1.37}], "agreement": {"margin": 0.05, "all methods": {"on_each_member's_sign": {"agree": 4, "disagree": 0}, "on_each_pair's_order": {"agree": 2, "disagree": 3, "too_close_to_tell": 1}}, "PBEsol against r²SCAN+rVV10": {"on_each_member's_sign": {"agree": 4, "disagree": 0}, "on_each_pair's_order": {"agree": 5, "disagree": 1}, "mean_difference": -0.17, "mean_absolute_difference_as_percent_of_the_mean_size": 10.8, "mean_absolute_difference_in_changes_between_members_as_percent_of_their_mean_size": 22.6}, "LDA against r²SCAN+rVV10": {"on_each_member's_sign": {"agree": 4, "disagree": 0}, "on_each_pair's_order": {"agree": 5, "disagree": 1}, "mean_difference": -0.21, "mean_absolute_difference_as_percent_of_the_mean_size": 24.7, "mean_absolute_difference_in_changes_between_members_as_percent_of_their_mean_size": 104.9}, "RPBE against r²SCAN+rVV10": {"on_each_member's_sign": {"agree": 4, "disagree": 0}, "on_each_pair's_order": {"agree": 3, "disagree": 2, "too_close_to_tell": 1}, "mean_difference": -0.277, "mean_absolute_difference_as_percent_of_the_mean_size": 26.5, "mean_absolute_difference_in_changes_between_members_as_percent_of_their_mean_size": 146.0}}}]}